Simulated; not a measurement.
{"formula": "Mn3Ir", "space_group": "Cmcm", "property": "Bader charges", "method": {"name": "r²SCAN, with Bader's analysis of the density", "program": "our DFT code", "known_error": "In our tests on over 100 crystals, our DFT code's and VASP's mean charges of an element differed by 0.01 e in the median, and by about 0.3 e at most, in perchlorates, where our DFT code's match a calculation with all the electrons."}, "notes": ["Sites are numbered by element in the order of the structure's list, and are given only where an element's atoms differ by 0.05 e or more.", "A Bader charge is not an oxidation state: in a salt it's usually smaller, and in an alloy it also counts how the atoms share the space.", "Our own script averages the atoms' charges, and gives any maximum of the density on a bond between two like atoms of a non-metal or metalloid to those atoms.", "Electrons between the atoms, as in an electride, count as an atom's unless the density has a maximum there.", "The values leave out spin–orbit coupling.", "The remaining notes are on the crystal's structure and ground state.", "r²SCAN can give a metal moments that are too large, or that the real one lacks, and can choose the wrong order.", "r²SCAN's large moments on Mn made several metals' volumes over 5% too large in our tests."], "caution": "The crystal's structure or ground state is in some doubt; see the notes after the results.", "values": {"mean_charges_e": {"Mn": 0.52, "Ir": -1.57}, "charges_of_unlike_sites_e": {"Mn1": 0.45, "Mn2": 0.47, "Mn3": 0.56, "Mn4": 0.55}, "mean_basin_volumes_Å3": {"Mn": 11.7, "Ir": 21.1}}, "structure": {"cell": {"a": 5.482, "b": 9.271, "c": 8.839}, "sites": [["Mn", "4a", 0, 0, 0], ["Mn", "4c", 0, 0.3285, 0.25], ["Mn", "8d", 0.25, 0.25, 0], ["Mn", "8g", 0.2481, 0.571, 0.25], ["Ir", "4b", 0, 0.5, 0], ["Ir", "4c", 0, 0.8202, 0.25]], "relaxed_in": "r²SCAN", "starting_structure": "a calculated one from the Alexandria database"}, "ground_state": {"method": "r²SCAN", "program": "our DFT code", "energy_above_hull_meV_per_atom": 9, "magnetic_order": "ferrimagnetic"}, "notes_on_the_results": {"notes": ["The remaining notes are on the crystal's structure and ground state.", "The crystal's relaxation began in space group P6_3/mmc with 16 atoms in the primitive cell, and didn't keep that symmetry.", "The crystal lies 9 meV per atom above another structure of this formula, one built by analogy with a form of Re₃Ir, in space group Pm-3m.", "A non-collinear magnetic order, of which none was calculated, is likely to be lower."]}, "run_times": {"this_property": ["Our DFT code, r²SCAN single point with Bader charges (16 atoms, 384 k-points, spin-polarised): 50 s on 16 vCPUs (AMD EPYC)."]}}